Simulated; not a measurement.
{"formula": "Ac2CuRuO6", "space_group": "I4/m", "property": "Mössbauer parameters", "of": {"nucleus": "99Ru"}, "method": {"name": "r²SCAN", "program": "dft", "known_error": "In our tests its isomer shifts missed 11 measured ones by 0.06 mm/s on average, of a range of 1.9."}, "notes": ["The parameters are for atoms at rest. Velocities are for the γ ray of 89.4 keV. They are calculated without the U, on the structure and in the magnetic order that r²SCAN+U gave. The coupling is eQVzz, for the excited level's tabulated quadrupole moment Q of +231 mb (Stone, IAEA, INDC(NDS)-0833, 2021).", "The hyperfine field rests on the calculated magnetic order, leaves out its orbital and dipolar parts, which can be as large, and isn't given as a value. In our tests on two oxides, with parallel spins, it was 0.9 and 2.9 times the measured one.", "The isomer shift is against Ru metal, from the density at the nucleus by a straight line that is fitted to the measured shifts of 11 sites. Four of those are complex ions, which we calculated in salts of our own choice. We haven't compared this nucleus's calculated couplings with measured ones.", "The gradients are those of the magnetic state, whose order, uneven filling of the orbitals or slight distortion can give a site a gradient or an asymmetry that the structure's symmetry forbids.", "The gradient at Ru depends on how its open d shell is filled, which spin–orbit coupling, left out here, can change. In our tests on four salts of Fe with nearly degenerate d orbitals, the splittings were mostly 1.6 to 3 times too large.", "The remaining notes are on the crystal's structure and ground state.", "The ground state's two gaps alone don't show whether spin–orbit coupling has inverted the bands.", "The magnetic orders were compared without spin–orbit coupling, which is strong on Ru, and can change which is lowest.", "r²SCAN+U can choose the wrong magnetic order, or give one to a crystal that really has none."], "caution": "The crystal's structure or ground state is in some doubt; see the notes after the results.", "values": {"sites": {"Ru": {"isomer_shift_mm_per_s": -0.21, "quadrupole_coupling_mm_per_s": 0.49, "Vzz_1e21_V_per_m2": 6.32, "asymmetry": 0, "Vzz_axis": "along c (towards a neighbouring O)", "contact_hyperfine_field_T": null}}}, "structure": {"cell": {"a": 5.584, "c": 8.299}, "sites": [["Cu", "2a", 0, 0, 0], ["Ac", "4d", 0, 0.5, 0.25], ["Ru", "2b", 0, 0, 0.5], ["O", "4e", 0, 0, 0.2664], ["O", "8h", 0.1964, 0.3033, 0]], "relaxed_in": "r²SCAN+U (U = 3 eV on Cu)", "starting_structure": "a calculated one from the Open Quantum Materials Database"}, "ground_state": {"method": "r²SCAN+U", "program": "dft", "energy_above_hull_meV_per_atom": 0, "magnetic_order": "antiferromagnetic", "kind_of_order_is_decided_in_this_method": false}, "notes_on_the_results": {"notes": ["At Ru the calculation gives a contact hyperfine field of size 36.1 T.", "By Löwdin's projections, Ru's d orbitals hold 6.18 electrons, and dxy + dx²−y² − (dxz + dyz)/2 − dz² is +0.43, with z along the axis of Vzz. These counts move charge from anions to cations, so they compare only between sites with like neighbours, and to about 0.03 electron. A positive imbalance makes Vzz more positive, but uneven p orbitals, which aren't counted, often outweigh it.", "The remaining notes are on the crystal's structure and ground state.", "The magnetic order is undecided, since the lowest states are too close to rank with confidence.", "The Cu and Ru ions lie on a symmetry axis and, by a rough count from the net moment, may have their d level partly filled, and no run started from a Jahn–Teller distortion that alternates from ion to ion. So r²SCAN+U could have missed a gap that needs such a distortion, or an order of the orbitals or charges.", "The electrons with a U may settle in several states, and this is the lowest that a search found in this cell.", "The crystal comes out as a metal with its U, which suits insulators: a U favours moments, and an order of charges or orbitals that would open a gap can be missed."]}, "run_times": {"this_property": ["r²SCAN single point (20 atoms, 36 k-points, spin-polarised): 81 s on 4 vCPUs (Intel Xeon).", "r²SCAN single point, 2 runs (20 atoms, 392 k-points, spin-polarised): 74 s to 1.7 min each on 16 vCPUs (Intel Xeon).", "r²SCAN single point with electric field gradients, 2 runs (20 atoms, spin-polarised): 1.8 min (392 k-points) and 3.5 min (720 k-points) on 16 vCPUs (Intel Xeon).", "Together these used 2.3 vCPU-hours."]}}